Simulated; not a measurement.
{"formula": "Sc2NiRh", "space_group": "P4/mmm", "property": "optical response and colour of a metal", "method": {"name": "r²SCAN", "program": "dft", "known_error": "In our tests on 21 metals, its reflectance near 633 nm missed the measured one by 4 percentage points in the median, but by 19 to 28 in copper, TiN and AuAl₂, and in an earlier test by 38 in VN."}, "notes": ["The spectrum is that of independent particles, without local fields or spin–orbit coupling. The free electrons' damping isn't calculated, but taken as 0.1 eV. The transitions between bands are smeared by 0.1 eV, and their lifetimes, which would smooth peaks and dips, are left out.", "A reflectance is a flat surface's at normal incidence, and the colour is that of its mirror reflection in daylight. They and ε are means over polarisations. The film is free-standing and has that mean ε, and the sunlight is AM1.5G. The sphere is far smaller than the wavelength, and a value for a range is a mean over photon energy. The dip is the lowest clear local minimum from 390 to 750 nm, and its place is only rough.", "The lowest plasmon is taken as the first energy at which ε₁ rises through zero with an ε₂ under 2, or under 5 if that zero is sharp. The strongest peak of energy loss can lie far higher. Over 8 eV ε₁ often grazes zero, so the plasmon can be many eV wide, and another zero could have counted. Its energy hasn't been tested against measurement."], "values": {"unscreened_plasma_energy_of_free_electrons_eV": 5.71, "least_unscreened_plasma_energy_over_polarisations_eV": 5.1, "polarisation_of_plasmon_and_onset": "across c", "lowest_plasmon_eV": 12.57, "interband_onset_eV": null, "reflectance_percent": {"450 nm": 31, "550 nm": 36, "633 nm": 50, "650 nm": 52}, "permittivity_at_633_nm": {"ε1": -3.3, "ε2": 8.4}, "dip_in_reflectance": {"wavelength_nm": 500, "reflectance_percent": 29}, "interband_ε2": {"0.5 eV": 56, "0.75 eV": 35, "1 eV": 20, "1.25 eV": 12, "1.5 eV": 10, "2 eV": 7.9, "3 eV": 9.1, "5 eV": 12}, "plasmonic_quality_−ε1/ε2_at_633_nm": 0.39, "colour_CIELAB": {"L*": 68, "a*": 11, "b*": 9, "C*": 15}, "sunlight_absorbed_by_an_opaque_piece_percent": 41, "daylight_through_a_10_nm_film_percent": 50, "width_of_hyperbolic_range_eV": 0.0, "absorption_of_a_small_sphere_in_water_um2_per_um3": {"400 to 700 nm": 21, "700 to 1350 nm": 7.3}, "mean_interband_ε2_from_800_to_2500_nm": 24}, "structure": {"cell": {"a": 4.519, "c": 3.163}, "sites": [["Sc", "2e", 0, 0.5, 0.5], ["Ni", "1a", 0, 0, 0], ["Rh", "1c", 0.5, 0.5, 0]], "relaxed_in": "r²SCAN", "starting_structure": "a calculated one from the Alexandria database"}, "ground_state": {"method": "r²SCAN", "program": "dft", "energy_above_hull_meV_per_atom": 19, "magnetic_order": "none"}, "notes_on_the_results": {"notes": ["The free electrons' plasma energy is 5.71 eV (6.0 across c and 5.1 along c). The plasmon is given for light polarised across c, where the crystal conducts best. That polarisation's ε₁ first rises through zero at 2.26 eV, but with an ε₂ of 6.7 that is too damped to count as a plasmon. The lowest zero that is sharp, or has little loss, is the plasmon at 12.57 eV.", "Up to 8 eV, the mean ε₂ of the transitions between bands has a local peak of 16 at 3.8 eV. For light polarised across c, the ε₂ of the transitions between bands is already over 1 at 0.3 eV, the lowest energy that is looked at, so no onset is given. A clear window, in which it stays under 1 just above the plasmon, is looked for only where the plasmon lies under 5 eV.", "Between 0.5 and 5 eV, a small sphere of it in water absorbs with its most prominent peak at 2.19 eV, where its cross-section for each volume is 29 μm² per μm³ and ε is −0.81 + 7.1i for the polarisation that absorbs most. By 5 eV that cross-section has risen further, to 46. The sphere's plasmon needs ε₁ near −3.5 and a small ε₂.", "From 4.09 eV to 4.40 eV, ε₁ is negative for one polarisation and positive for another. But to count as hyperbolic it has to be larger in size than ε₂ in both, and no such range is 0.05 eV wide. Within that stretch it comes nearest at 4.21 eV, where ε is 1.4 + 15i across c and −1.4 + 16i along c."]}, "run_times": {"this_property": ["r²SCAN single point with independent-particle optics (4 atoms, 882 k-points, 441-point k-mesh for the optics, 71 bands, k·p interpolation between the k-points): 57 s on 4 vCPUs (Intel Xeon)."]}}